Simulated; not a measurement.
{"formula": "Mg2Rh", "space_group": "I4/mmm", "property": "Bader charges", "method": {"name": "r²SCAN, with Bader's analysis of the density", "program": "our DFT code", "known_error": "In our tests on over 100 crystals, our DFT code's and VASP's mean charges of an element differed by 0.01 e in the median, and by about 0.3 e at most, in perchlorates, where our DFT code's match a calculation with all the electrons."}, "notes": ["A Bader charge is not an oxidation state: in a salt it's usually smaller, and in an alloy it also counts how the atoms share the space.", "Our own script averages the atoms' charges, and gives any maximum of the density on a bond between two like atoms of a non-metal or metalloid to those atoms.", "Electrons between the atoms, as in an electride, count as an atom's unless the density has a maximum there."], "structure": {"cell": {"a": 3.184, "c": 9.988}, "sites": [["Mg", "4e", 0, 0, 0.3563], ["Rh", "2a", 0, 0, 0]], "relaxed_in": "r²SCAN", "starting_structure": "a calculated one from the Materials Project"}, "values": {"mean_charges_e": {"Mg": 1.47, "Rh": -2.94}, "mean_basin_volumes_Å3": {"Mg": 6.8, "Rh": 37.0}}, "ground_state": {"method": "r²SCAN", "program": "our DFT code", "energy_above_hull_meV_per_atom": 0, "magnetic_order": "none"}, "run_times": {"this_property": ["Our DFT code, r²SCAN single point with Bader charges (3 atoms, 3,969 k-points): 9 s on 4 vCPUs (Intel Xeon)."]}}